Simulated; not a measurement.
{"formula": "Cs2UO2(P2O7)", "space_group": "Pmmn", "property": "orbital make-up of the electronic states", "method": {"name": "r²SCAN, with Löwdin's projections of the states", "program": "our DFT code", "known_error": "In our tests on 61 crystals, our DFT code and VASP agreed within 0.05 eV on a centre and 1 point on a share nine times in ten, but another choice of orbitals often changes a share by 10 to 60% of itself, and typically moves a centre by 0.1 eV, or by 0.3 for an early metal's d and 0.7 for a metal's p."}, "notes": ["Our DFT code projects the states on free atoms' orbitals, made orthogonal by Löwdin's method, and our own script averages over energy, so counts and shares are approximate.", "A shell's centre is the mean energy of the middle 80% of its filled states, over all its element's atoms, and its marks are the means around their 10% and 90% points. Its count includes its share of the bonds, so a formally empty shell has one too.", "What a shell has below the lowest energy that is counted, as in the 2s bands of N, O and F, is left out, so its count can be short.", "Energies are from the valence-band top, and states are counted down to −12 eV, or −17 for Cs 5p. A shell may have gaps between its marks, so its centre is a mean and needn't be a level. Weight in a distant band can pull a mark far out, and the centre too.", "In reality the 5f states of U are much changed by spin–orbit coupling and by correlation, which are left out, so their figures are only a rough guide.", "The shares of the highest filled and the lowest empty state are means over any states that are degenerate with them. Those within 0.3 eV can differ, since a flatter band nearby can outweigh that state.", "The rest of the states lies in shells that aren't named, such as most elements' outer s, or in no orbital, as between the atoms. Most metals' empty p shells aren't projected on, so their neighbours' counts and shares take in part of that weight.", "The empty d shell of Cs isn't projected on, so the other atoms' shares take in part of that weight.", "The d shell of U is wide enough to take in part of the neighbours' states, so its weight in the filled states can be too high.", "These states are calculated without spin–orbit coupling, which would split Cs 5p.", "The remaining notes are on the crystal's structure and ground state.", "Where empty 5f levels set the gap, that in r²SCAN can be far narrower than a hybrid functional's, and we haven't tested it against measurement.", "With spin–orbit coupling a gap in r²SCAN is usually too narrow, so it needn't be nearer the real one than the gap without."], "caution": "The crystal's structure or ground state is in some doubt; see the notes after the results.", "structure": {"origin_choice": 2, "cell": {"a": 12.691, "b": 12.835, "c": 6.192}, "sites": [["Cs", "4e", 0.25, 0.0737, 0.4832], ["Cs", "4f", 0.5719, 0.25, 0.4926], ["U", "4c", 0, 0, 0], ["P", "4e", 0.25, 0.6328, 0.9938], ["P", "4f", 0.1313, 0.25, 0.9879], ["O", "2a", 0.25, 0.25, 0.0862], ["O", "2b", 0.25, 0.75, 0.0909], ["O", "4e", 0.25, 0.6331, 0.754], ["O", "4f", 0.1325, 0.25, 0.7483], ["O", "8g", 0.0453, 0.0118, 0.7274], ["O", "8g", 0.0811, 0.1535, 0.0942], ["O", "8g", 0.1515, 0.5849, 0.1004]], "relaxed_in": "r²SCAN", "starting_structure": "a calculated one from the Materials Project"}, "values": {"filled_shells": {"Cs 5p": {"electrons_per_atom": 6.0, "centre_eV": -5.74, "lower_mark_eV": -6.1, "upper_mark_eV": -4.7}, "U 6d": {"electrons_per_atom": 1.7, "centre_eV": -3.45, "lower_mark_eV": -6.2, "upper_mark_eV": -1.9}, "U 5f": {"electrons_per_atom": 2.6, "centre_eV": -1.72, "lower_mark_eV": -3.9, "upper_mark_eV": -0.5}, "P 3p": {"electrons_per_atom": 1.1, "centre_eV": -4.9, "lower_mark_eV": -8.6, "upper_mark_eV": -1.9}, "O 2p": {"electrons_per_atom": 4.8, "centre_eV": -2.52, "lower_mark_eV": -6.0, "upper_mark_eV": -0.5}}, "shares_within_0.3_eV_of_the_valence_band_top_percent": {"O 2p": 89, "U 5f": 6, "the rest": 4}, "shares_within_0.3_eV_of_the_conduction_band_bottom_percent": {"U 5f": 97, "O 2p": 2, "the rest": 1}, "shares_of_the_highest_filled_state_percent": {"O 2p": 82, "U 5f": 13, "the rest": 5}, "shares_of_the_lowest_empty_state_percent": {"U 5f": 99}}, "ground_state": {"method": "r²SCAN", "program": "our DFT code", "energy_above_hull_meV_per_atom": 0, "magnetic_order": "none"}, "notes_on_the_results": {"notes": ["The highest energy at which Cs 5p holds most of the states is −5.46 eV, with no empty range between that and the next filled states.", "The remaining notes are on the crystal's structure and ground state.", "The ground state's band edges weren't searched for again with spin–orbit coupling, so its gap with that may be too wide."]}, "run_times": {"this_property": ["Our DFT code, r²SCAN single point with density of states (56 atoms, 36 k-points, 225-point k-mesh for the density of states): 2.9 min on 16 vCPUs (AMD EPYC)."]}}